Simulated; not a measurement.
{"series": "surface segregation, as the dopant changes (crystal: Si; face: (110); cover: H)", "what_changes": "the dopant", "about": "These values are gathered from the members' own records, and the series may have further members that aren't given here. A pair of members is compared in the methods that have both. The methods disagree on it if two put it in opposite orders, each by more than any stated margin, and it's otherwise too close to tell if one is within that margin. Signs are counted likewise. A percentage is null where the mean size is within the margin. Agreement between methods doesn't show that they're right.", "quantities": [{"quantity": "the segregation energy from a deep layer to the lowest site in the outermost layer of the atoms that it replaces, with any cover left in place, in eV", "methods_and_checks": ["Plane-wave PAW DFT on slabs in VASP 6.6.1, with no zero-point terms. The structures were relaxed with r²SCAN+rVV10, and any other method is a single point on those. This sort of step missed our check against measurements. Against 6 measured segregation enthalpies on Si(001) and Ge(001), r²SCAN+rVV10 was off by 0.29 eV on average (53% of their mean size), and too low in 4. On the same structures the error was 0.30 eV (53%) in HSE06-D3(BJ), 0.26 eV (47%) in rev-vdW-DF2, 0.28 eV (51%) in RPBE. Of 9 differences over 0.3 eV between those cases, r²SCAN+rVV10 had the right sign in 8, and was off by 0.39 eV (72%) on average. The references are all one laboratory's, from growth that may not have reached equilibrium, and no compound was checked. These checks, and any counts of repeated searches, are from calculations in our DFT code, another code. On our DFT code's structures for 81 cases, VASP's barriers and energies differed from that code's by a mean 0.016 eV in r²SCAN+rVV10 (1.4% of their mean size), by 0.009 eV or less in HSE06-D3(BJ) and RPBE (under 1%), and by 0.031 eV in rev-vdW-DF2 (3%). In the 38 quickest of 64 cases that were repeated whole, r²SCAN+rVV10's values differed by a median 0.013 eV (1%). But three of those searches ended with another path or site, and had values up to fourfold, or 1.5 eV, apart. RPBE has no dispersion term, so can put a state that dispersion binds, as it does a large adsorbed molecule, far too high. The methods' agreement is therefore also counted without it. "], "members": [{"member": "Al", "r²SCAN+rVV10": 0.24, "HSE06-D3(BJ)": 0.26, "rev-vdW-DF2": 0.19, "RPBE": 0.25}, {"member": "Ga", "r²SCAN+rVV10": 0.41, "HSE06-D3(BJ)": 0.41, "rev-vdW-DF2": 0.33, "RPBE": 0.35}, {"member": "In", "r²SCAN+rVV10": 0.14, "HSE06-D3(BJ)": 0.13, "rev-vdW-DF2": 0.09, "RPBE": 0.09}, {"member": "Sb", "HSE06-D3(BJ)": 0.57, "rev-vdW-DF2": 0.46, "RPBE": 0.48}, {"member": "Sn", "r²SCAN+rVV10": 0.05, "HSE06-D3(BJ)": 0.09, "rev-vdW-DF2": 0.02, "RPBE": 0.04}]}, {"quantity": "the segregation energy from a deep layer to the lowest site in the second outermost layer of the atoms that it replaces, with any cover left in place, in eV", "methods_and_checks": ["Plane-wave PAW DFT on slabs in VASP 6.6.1, with no zero-point terms. The structures were relaxed with r²SCAN+rVV10, and any other method is a single point on those. This sort of step missed our check against measurements. Against 6 measured segregation enthalpies on Si(001) and Ge(001), r²SCAN+rVV10 was off by 0.29 eV on average (53% of their mean size), and too low in 4. On the same structures the error was 0.30 eV (53%) in HSE06-D3(BJ), 0.26 eV (47%) in rev-vdW-DF2, 0.28 eV (51%) in RPBE. Of 9 differences over 0.3 eV between those cases, r²SCAN+rVV10 had the right sign in 8, and was off by 0.39 eV (72%) on average. The references are all one laboratory's, from growth that may not have reached equilibrium, and no compound was checked. These checks, and any counts of repeated searches, are from calculations in our DFT code, another code. On our DFT code's structures for 81 cases, VASP's barriers and energies differed from that code's by a mean 0.016 eV in r²SCAN+rVV10 (1.4% of their mean size), by 0.009 eV or less in HSE06-D3(BJ) and RPBE (under 1%), and by 0.031 eV in rev-vdW-DF2 (3%). In the 38 quickest of 64 cases that were repeated whole, r²SCAN+rVV10's values differed by a median 0.013 eV (1%). But three of those searches ended with another path or site, and had values up to fourfold, or 1.5 eV, apart. RPBE has no dispersion term, so can put a state that dispersion binds, as it does a large adsorbed molecule, far too high. The methods' agreement is therefore also counted without it. "], "members": [{"member": "Al", "r²SCAN+rVV10": 0.04, "HSE06-D3(BJ)": 0.04, "rev-vdW-DF2": 0.04, "RPBE": 0.05}, {"member": "Ga", "r²SCAN+rVV10": 0.08, "HSE06-D3(BJ)": 0.09, "rev-vdW-DF2": 0.06, "RPBE": 0.06}, {"member": "In", "r²SCAN+rVV10": -0.11, "HSE06-D3(BJ)": -0.12, "rev-vdW-DF2": -0.12, "RPBE": -0.12}, {"member": "Sb", "r²SCAN+rVV10": 0.09, "HSE06-D3(BJ)": 0.12, "rev-vdW-DF2": 0.07, "RPBE": 0.08}, {"member": "Sn", "r²SCAN+rVV10": -0.1, "HSE06-D3(BJ)": -0.08, "rev-vdW-DF2": -0.11, "RPBE": -0.1}], "agreement": {"margin": 0.03, "all methods but RPBE": {"on_each_member's_sign": {"agree": 5, "disagree": 0}, "on_each_pair's_order": {"agree": 6, "disagree": 0, "too_close_to_tell": 4}}, "all methods": {"on_each_member's_sign": {"agree": 5, "disagree": 0}, "on_each_pair's_order": {"agree": 6, "disagree": 0, "too_close_to_tell": 4}}, "HSE06-D3(BJ) against r²SCAN+rVV10": {"on_each_member's_sign": {"agree": 5, "disagree": 0}, "on_each_pair's_order": {"agree": 8, "disagree": 0, "too_close_to_tell": 2}, "mean_difference": 0.01, "mean_absolute_difference_as_percent_of_the_mean_size": 16.7, "mean_absolute_difference_in_changes_between_members_as_percent_of_their_mean_size": 17.2}, "rev-vdW-DF2 against r²SCAN+rVV10": {"on_each_member's_sign": {"agree": 5, "disagree": 0}, "on_each_pair's_order": {"agree": 6, "disagree": 0, "too_close_to_tell": 4}, "mean_difference": -0.012, "mean_absolute_difference_as_percent_of_the_mean_size": 14.3, "mean_absolute_difference_in_changes_between_members_as_percent_of_their_mean_size": 8.6}, "RPBE against r²SCAN+rVV10": {"on_each_member's_sign": {"agree": 5, "disagree": 0}, "on_each_pair's_order": {"agree": 6, "disagree": 0, "too_close_to_tell": 4}, "mean_difference": -0.006, "mean_absolute_difference_as_percent_of_the_mean_size": 11.9, "mean_absolute_difference_in_changes_between_members_as_percent_of_their_mean_size": 12.1}}}, {"quantity": "the segregation energy from a deep layer to a bare top site, whose covering atom goes to the gas as half a molecule, in eV", "methods_and_checks": ["Plane-wave PAW DFT on slabs in VASP 6.6.1, with no zero-point terms. The structures were relaxed with r²SCAN+rVV10, and any other method is a single point on those. This sort of step missed our check against measurements. Against 6 measured segregation enthalpies on Si(001) and Ge(001), r²SCAN+rVV10 was off by 0.29 eV on average (53% of their mean size), and too low in 4. On the same structures the error was 0.30 eV (53%) in HSE06-D3(BJ), 0.26 eV (47%) in rev-vdW-DF2, 0.28 eV (51%) in RPBE. Of 9 differences over 0.3 eV between those cases, r²SCAN+rVV10 had the right sign in 8, and was off by 0.39 eV (72%) on average. The references are all one laboratory's, from growth that may not have reached equilibrium, and no compound was checked. These checks, and any counts of repeated searches, are from calculations in our DFT code, another code. On our DFT code's structures for 81 cases, VASP's barriers and energies differed from that code's by a mean 0.016 eV in r²SCAN+rVV10 (1.4% of their mean size), by 0.009 eV or less in HSE06-D3(BJ) and RPBE (under 1%), and by 0.031 eV in rev-vdW-DF2 (3%). In the 38 quickest of 64 cases that were repeated whole, r²SCAN+rVV10's values differed by a median 0.013 eV (1%). But three of those searches ended with another path or site, and had values up to fourfold, or 1.5 eV, apart. RPBE has no dispersion term, so can put a state that dispersion binds, as it does a large adsorbed molecule, far too high. The methods' agreement is therefore also counted without it. "], "members": [{"member": "Al", "r²SCAN+rVV10": -0.08, "HSE06-D3(BJ)": -0.34, "rev-vdW-DF2": -0.05, "RPBE": -0.08}, {"member": "Ga", "r²SCAN+rVV10": -0.13, "HSE06-D3(BJ)": -0.41, "rev-vdW-DF2": -0.12, "RPBE": -0.23}, {"member": "In", "r²SCAN+rVV10": -0.45, "HSE06-D3(BJ)": -0.67, "rev-vdW-DF2": -0.43, "RPBE": -0.53}, {"member": "Sb", "r²SCAN+rVV10": -1.17, "HSE06-D3(BJ)": -1.09, "rev-vdW-DF2": -1.17, "RPBE": -1.28}], "agreement": {"margin": 0.03, "all methods but RPBE": {"on_each_member's_sign": {"agree": 4, "disagree": 0}, "on_each_pair's_order": {"agree": 6, "disagree": 0}}, "all methods": {"on_each_member's_sign": {"agree": 4, "disagree": 0}, "on_each_pair's_order": {"agree": 6, "disagree": 0}}, "HSE06-D3(BJ) against r²SCAN+rVV10": {"on_each_member's_sign": {"agree": 4, "disagree": 0}, "on_each_pair's_order": {"agree": 6, "disagree": 0}, "mean_difference": -0.17, "mean_absolute_difference_as_percent_of_the_mean_size": 45.9, "mean_absolute_difference_in_changes_between_members_as_percent_of_their_mean_size": 31.2}, "rev-vdW-DF2 against r²SCAN+rVV10": {"on_each_member's_sign": {"agree": 4, "disagree": 0}, "on_each_pair's_order": {"agree": 6, "disagree": 0}, "mean_difference": 0.015, "mean_absolute_difference_as_percent_of_the_mean_size": 3.3, "mean_absolute_difference_in_changes_between_members_as_percent_of_their_mean_size": 2.8}, "RPBE against r²SCAN+rVV10": {"on_each_member's_sign": {"agree": 4, "disagree": 0}, "on_each_pair's_order": {"agree": 6, "disagree": 0}, "mean_difference": -0.0725, "mean_absolute_difference_as_percent_of_the_mean_size": 15.8, "mean_absolute_difference_in_changes_between_members_as_percent_of_their_mean_size": 9.7}}}]}